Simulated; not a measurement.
{"formula": "RbLa3F10", "space_group": "Fm-3m", "property": "effective masses", "method": {"name": "r²SCAN without spin–orbit coupling or phonons, as the bare bands' conductivity masses, averaged over each edge's carriers at 300 K", "program": "The DFT code and BoltzTraP2 26.3.1"}, "notes": ["The distance to the next band is the least at one k-point, among the states within 0.1 eV of the edge.", "A density-of-states mass gives the effective density of states at 300 K, and can lie under the conductivity mass where a band isn't parabolic.", "The remaining notes are on the crystal's structure and ground state.", "The gap of a halide in r²SCAN is typically 25 to 35% too narrow, by our tests."], "caution": "Some of these results are doubtful; see the notes after them.", "values": {"electron_mass_mₑ": 4.3, "electron_density_of_states_mass_mₑ": 3.0, "effective_density_of_conduction_states_at_300_K_per_cm3": 1.3e+20, "conduction_bottom_at": "Γ", "distance_to_the_next_conduction_band_eV": 0.22, "hole_mass_mₑ": 6.3, "hole_density_of_states_mass_mₑ": 11, "effective_density_of_valence_states_at_300_K_per_cm3": 9.7e+20, "valence_top_at": "X", "distance_to_the_next_valence_band_eV": 0.0}, "structure": {"cell": {"a": 12.339}, "sites": [["Rb", "8c", 0.25, 0.25, 0.25], ["La", "24e", 0.2602, 0, 0], ["F", "32f", 0.3884, 0.3884, 0.3884], ["F", "48h", 0, 0.1658, 0.1658]], "relaxed_in": "r²SCAN", "starting_structure": "a calculated one from the Alexandria database"}, "ground_state": {"method": "r²SCAN", "program": "dft", "energy_above_hull_meV_per_atom": 30, "magnetic_order": "none"}, "notes_on_the_results": {"on_the_method": {"known_error": "We have no test on bands as narrow as its electrons' and holes', whose masses depend strongly on the functional, and whose real carriers often hop as small polarons."}}, "run_times": {"this_property": ["r²SCAN single point with band energies, 2 runs (28 atoms, 3×3×3 k-mesh): 10 s (bands at 7 k-points) and 35 s (bands at 10 k-points) on 4 vCPUs (Intel Xeon).", "r²SCAN single point with band energies, 3 runs (28 atoms, 3×3×3 k-mesh): from 23 s (bands at 65 k-points) to 79 s (bands at 320 k-points) on 16 vCPUs (Intel Xeon), summing to 2.9 min.", "BoltzTraP2, band interpolation and Boltzmann transport (28 atoms, 35 bands, 54 irreducible k-points): 9 s on 4 vCPUs (Intel Xeon).", "Together these used 49 vCPU-minutes."]}}